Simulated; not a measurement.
{"formula": "Pa2PoO7", "space_group": "R-3m", "property": "spin–orbit splittings at the band edges", "method": {"name": "r²SCAN with spin–orbit coupling", "program": "dft", "known_error": "In our tests on 11 semiconductors with no atom heavier than tellurium, r²SCAN's split-off energies were typically 5% under the measured ones (in Carrier and Wei, arXiv:cond-mat/0403409), while its gaps are usually too narrow, and its spin splittings have had only one test against measurement (Sakano et al., arXiv:1205.3005)."}, "notes": ["The bands, and so the gap, were made self-consistent with spin–orbit coupling, with no atom moved.", "The crystal has an inversion, which with time reversal keeps every level twofold, so no band's spins are split.", "Coordinates of k are in the reciprocal axes of the conventional cell.", "The remaining notes are on the crystal's structure and ground state.", "Nearly all the compounds of Po from which the hull is built are copies of like elements' compounds, so a missing competing phase is likelier than usual.", "Few compounds of Pa have been made, so a missing competing phase is likelier than usual.", "Where empty 5f levels set the gap, that in r²SCAN can be far narrower than a hybrid functional's, and we haven't tested it against measurement.", "With spin–orbit coupling a gap in r²SCAN is usually too narrow, so it needn't be nearer the real one than the gap without."], "values": {"r²SCAN_gap_without_the_coupling_eV": 3.31, "r²SCAN_gap_with_the_coupling_eV": 2.3, "valence_top_at": "near k = (0.01, 0.29, 0.3)", "conduction_bottom_at": "zone-boundary point k = (0, 0, 1.5)", "valence_spin_splitting_meV": 0, "valence_spin_splitting_coefficient_α_eV_Å": 0, "conduction_spin_splitting_meV": 0, "conduction_spin_splitting_coefficient_α_eV_Å": 0}, "structure": {"cell": {"a": 3.861, "c": 31.448}, "sites": [["Pa", "6c", 0, 0, 0.4336], ["Po", "3a", 0, 0, 0], ["O", "3b", 0, 0, 0.5], ["O", "6c", 0, 0, 0.0737], ["O", "6c", 0, 0, 0.2207], ["O", "6c", 0, 0, 0.358]], "relaxed_in": "r²SCAN", "starting_structure": "a guess, made by putting other elements into another crystal's structure, with its cell estimated from like compounds, by learned potentials and a fit to DFT's volumes"}, "ground_state": {"method": "r²SCAN", "program": "dft", "energy_above_hull_meV_per_atom": 25, "magnetic_order": "none"}, "notes_on_the_results": {"notes": ["Without the coupling, neither edge is a threefold level that lies clear of the other bands, so no split-off energy is given."]}, "run_times": {"this_property": ["r²SCAN+SOC single point with band energies (10 atoms, 100 k-points, with a search for the band edges over many further k-points): 83 s on 16 vCPUs (Intel Xeon)."]}}